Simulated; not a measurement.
{"formula": "Mn3Ni12Si", "space_group": "P4/mmm", "property": "plasma frequency and Fermi velocity", "method": {"name": "r²SCAN", "program": "The DFT code and BoltzTraP2 26.3.1", "known_error": "In our tests on 28 metals, its plasma frequencies missed the measured ones by 13% in the median and were mostly too high, most of all in the magnets Fe and FeSn, at 1.7 and 2.6 times the measured."}, "notes": ["BoltzTraP2 interpolated the bands from 1890 irreducible k-points. The sums over the Fermi surface are at 300 K, without spin–orbit coupling. The plasma frequency is Drude's, unscreened. All electrons are taken to have one mean free path λ, which isn't calculated. Correlations that make electrons heavier are left out.", "These are the figures of the magnetic order that is given, and can change much with that order.", "The remaining notes are on the crystal's structure and ground state.", "r²SCAN can give a metal moments that are too large, or that the real one lacks, and can choose the wrong order."], "structure": {"cell": {"a": 3.539, "c": 14.038}, "sites": [["Mn", "1a", 0, 0, 0], ["Mn", "2g", 0, 0, 0.2527], ["Ni", "1c", 0.5, 0.5, 0], ["Ni", "1d", 0.5, 0.5, 0.5], ["Ni", "2h", 0.5, 0.5, 0.2546], ["Ni", "4i", 0, 0.5, 0.1268], ["Ni", "4i", 0, 0.5, 0.3812], ["Si", "1b", 0, 0, 0.5]], "relaxed_in": "r²SCAN", "starting_structure": "a calculated one from the Alexandria database"}, "values": {"plasma_frequency_eV": 4.3, "rms_fermi_velocity_1e5_m_per_s": 3.8, "resistivity_times_mean_free_path_1e-16_ohm_m2": 12.1, "lowest_plasma_frequency_eV": 3.99, "highest_plasma_frequency_eV": 4.44, "resistivity_times_mean_free_path_along_best_axis_1e-16_ohm_m2": 10.8, "resistivity_times_mean_free_path_along_worst_axis_1e-16_ohm_m2": 15.7, "spin_polarisation_of_current_percent": 56}, "ground_state": {"method": "r²SCAN", "program": "dft", "energy_above_hull_meV_per_atom": 4, "magnetic_order": "ferromagnetic"}, "notes_on_the_results": {"notes": ["The plasma frequency is 4.44 eV in the ab plane and 3.99 along c, with a root mean square of 4.30.", "The resistivity times λ is 10.8 × 10⁻¹⁶ Ω m² in the ab plane and 15.7 along c, with a harmonic mean of 12.1.", "The mean plasma frequency is 3.80 eV for the majority spin and 2.01 eV for the minority spin, which add in squares. In these sums the two spins have 0.19 and 0.35 states per eV and atom, with root-mean-square velocities of 5.62 and 2.22 × 10⁵ m/s. With one relaxation time, the current's spin polarisation is 56%, in favour of the majority spin."]}, "run_times": {"this_property": ["r²SCAN single point with band energies, 24 runs (16 atoms, 1,352 k-points, spin-polarised): from 31 s (bands at 128 k-points) to 3.2 min (bands at 236 k-points) on 16 vCPUs, summing to 30 min.", "BoltzTraP2, band interpolation and Boltzmann transport, 5 runs (16 atoms): from 9 s (23 bands, 57 irreducible k-points) to 50 s (25 bands, 1,890 irreducible k-points) on 4 vCPUs, summing to 2.2 min.", "Together these used 8.1 vCPU-hours."]}}